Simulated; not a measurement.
{"formula": "La4YN5", "space_group": "I4", "property": "Raman spectrum", "method": {"name": "harmonic modes at Γ, from force constants, Born charges and Raman tensors by perturbation theory in r²SCAN, with Placzek's formula for a powder's areas at 532 nm and 300 K, off resonance", "program": "The DFT code, with our own scripts for the modes, their symmetries and their areas", "known_error": "In our tests on 40 insulators, half of 110 measured Raman lines were met within 1.4%, and nine in ten within 7%."}, "notes": ["Strongest means of largest area. Widths aren't calculated, and a narrow line may stand taller.", "Only a few kinds of bond are examined in naming a mode's motion, so it may also stretch others.", "Stability away from Γ wasn't calculated."], "caution": "Some of these results are doubtful; see the notes after them.", "structure": {"cell": {"a": 8.135, "c": 5.432}, "sites": [["La", "8c", 0.1026, 0.2982, 0], ["Y", "2a", 0, 0, 0.4945], ["N", "2a", 0, 0, 0.0728], ["N", "8c", 0.0954, 0.2893, 0.5419]], "relaxed_in": "r²SCAN", "starting_structure": "a calculated one from the Alexandria database"}, "values": {"lines_allowed_by_symmetry": 20, "strongest_line_cm-1": null, "strongest_line_percent_of_area": null, "strongest_line_efficiency_1e-9_per_cm_per_sr": null, "total_efficiency_1e-9_per_cm_per_sr": null, "lines": [{"frequency_cm-1": 24, "symmetry": "E", "area_percent_of_strongest": null, "kinetic_energy_and_motion": "N 83%, La 16%"}, {"frequency_cm-1": 109, "symmetry": "B", "area_percent_of_strongest": null, "kinetic_energy_and_motion": "La 98%"}, {"frequency_cm-1": 112, "symmetry": "A", "area_percent_of_strongest": null, "kinetic_energy_and_motion": "La 99%"}, {"frequency_cm-1": 127, "symmetry": "E", "area_percent_of_strongest": null, "kinetic_energy_and_motion": "La 63%, Y 30%"}, {"frequency_cm-1": 139, "symmetry": "B", "area_percent_of_strongest": null, "kinetic_energy_and_motion": "La 99%"}, {"frequency_cm-1": 144, "symmetry": "E", "area_percent_of_strongest": null, "kinetic_energy_and_motion": "La 99%"}, {"frequency_cm-1": 162, "symmetry": "B", "area_percent_of_strongest": null, "kinetic_energy_and_motion": "La 90%"}, {"frequency_cm-1": 168, "symmetry": "A", "area_percent_of_strongest": null, "kinetic_energy_and_motion": "La 83%"}, {"frequency_cm-1": 176, "symmetry": "E", "area_percent_of_strongest": null, "kinetic_energy_and_motion": "Y 45%, La 40%"}, {"frequency_cm-1": 177, "symmetry": "A", "area_percent_of_strongest": null, "kinetic_energy_and_motion": "Y 56%, La 34%"}, {"frequency_cm-1": 224, "symmetry": "B", "area_percent_of_strongest": null, "kinetic_energy_and_motion": "N 88%"}, {"frequency_cm-1": 255, "symmetry": "E", "area_percent_of_strongest": null, "kinetic_energy_and_motion": "N 92%"}, {"frequency_cm-1": 261, "symmetry": "A", "area_percent_of_strongest": null, "kinetic_energy_and_motion": "N 98%"}, {"frequency_cm-1": 272, "symmetry": "A", "area_percent_of_strongest": null, "kinetic_energy_and_motion": "N 80%, Y 18%"}, {"frequency_cm-1": 276, "symmetry": "B", "area_percent_of_strongest": null, "kinetic_energy_and_motion": "N 99%"}, {"frequency_cm-1": 313, "symmetry": "E", "area_percent_of_strongest": null, "kinetic_energy_and_motion": "N 93%"}, {"frequency_cm-1": 333, "symmetry": "A", "area_percent_of_strongest": null, "kinetic_energy_and_motion": "N 99%; stretches Y–N"}, {"frequency_cm-1": 414, "symmetry": "E", "area_percent_of_strongest": null, "kinetic_energy_and_motion": "N 98%"}, {"frequency_cm-1": 420, "symmetry": "A", "area_percent_of_strongest": null, "kinetic_energy_and_motion": "N 99%; stretches Y–N"}, {"frequency_cm-1": 422, "symmetry": "B", "area_percent_of_strongest": null, "kinetic_energy_and_motion": "N 100%"}], "optical_modes_by_where_symmetry_allows_them": {"Raman": "6B", "Raman and infrared": "7A + 7E"}, "mean_electronic_permittivity": 9.23}, "ground_state": {"method": "r²SCAN", "program": "dft", "energy_above_hull_meV_per_atom": 31, "magnetic_order": "none"}, "notes_on_the_results": {"notes": ["In r²SCAN the least direct gap is only 0.55 eV, under our limit of 0.7 eV, below which a response of third order depends strongly on the gap, and may not be converged. So the lines' areas are unsettled, and nothing that rests on them counts as a value.", "Its lines under 50 cm⁻¹ aren't counted among the strongest, in the shares or in the efficiencies. They lie close to the laser's own line, and their areas go nearly as the inverse square of an unsure frequency. As calculated, and in percent of the strongest line above 50 cm⁻¹, the area is 6596 at 24 cm⁻¹.", "By the unsettled areas, the line of largest area above 50 cm⁻¹, at 261 cm⁻¹ and of symmetry A, has an efficiency of 1273 × 10⁻⁹ per cm and steradian, and 18% of the area of all the transverse lines above 50 cm⁻¹. Together, they have 7096 × 10⁻⁹ per cm and steradian.", "The line at 272 cm⁻¹ is 88% as strong as the strongest, so a small error could make them change places.", "In the vibration at 261 cm⁻¹, with the largest move of an atom taken as 0.1 Å, the first-order changes of length include −0.01 to +0.04 Å for Y–N (2.29 to 2.49 Å long, and changing most at 2.29) and −0.09 to +0.10 Å for La–N (2.49 to 2.94 Å long, and changing most at 2.58).", "For the three strongest lines above 50 cm⁻¹ by the unsettled areas, the sites with at least 15% of the kinetic energy are: N2 (94%) in the A line at 261 cm⁻¹; N2 (77%) and Y (18%) in the A line at 272 cm⁻¹; N1 (61%) and N2 (38%) in the A line at 333 cm⁻¹. An element's sites are numbered in the structure's order.", "With a least direct gap of only 0.55 eV in r²SCAN, the Raman strengths are rough, and in our test a gap of 1.2 eV gave ZnO the wrong strongest line. They grow fast as a gap narrows, so any error in the gap shows in them, and a laser of 2.33 eV that is near the real gap, or above it, gives other strengths, by resonance.", "The polar mode at 24 cm⁻¹ is so soft that a small error in the forces would move it far.", "Polar modes are given at their transverse frequencies, with only the Raman area that is scattered within about 15 cm⁻¹ of those. Their longitudinal and oblique waves scatter at other frequencies, up to 506 cm⁻¹, and are left out of the lines, the total and the shares.", "The remaining notes are on the crystal's structure and ground state.", "At its size, the gap in r²SCAN is typically 20 to 40% too narrow, by our tests, and can be under half the real one."]}, "run_times": {"this_property": ["r²SCAN DFPT Γ-point phonons, permittivity and Born charges with their ground state (10 atoms, 256 k-points, further k-points of its own for the field's response): 2.0 min on 16 vCPUs (Intel Xeon).", "r²SCAN DFPT Γ-point phonons with their ground state (10 atoms, 864 k-points): 2.1 min on 16 vCPUs (Intel Xeon).", "r²SCAN DFPT Raman tensors and χ⁽²⁾ with their ground state (10 atoms, 5×5×5 k-mesh, 8×8×8 k-mesh for the density and further k-points of its own for the field's response): 3.6 min on 16 vCPUs (AMD EPYC).", "Together these used 2.1 vCPU-hours."]}}